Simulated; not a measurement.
{"formula": "K2Tl2MnO6", "space_group": "C2/m", "property": "refractive index and optical absorption", "method": {"name": "r²SCAN by independent particles, moved to HSE06's gap, without excitons, local fields, phonons or spin–orbit coupling", "program": "our DFT code", "known_error": "We have no test on magnets, and in our tests on 54 other crystals with direct gaps over 1.2 eV, it missed the refractive index measured below the gap by 3% on average."}, "notes": ["In a magnet one shift for all transitions is crude, and those within an ion's own shell, which colour many such crystals, are missing. If p, d or f levels of Tl form a band edge, spin–orbit coupling mixes them, which can brighten a weak or forbidden transition, though not one that parity forbids, and can shrink the spread between polarisations.", "The onsets share the error of HSE06's gap. In our tests on 44 magnetic insulators of 3d metals, HSE06 missed the measured gap, mostly an edge of absorption, by 0.7 eV on average, and was usually too wide.", "The remaining notes are on the crystal's structure and ground state.", "r²SCAN can choose the wrong magnetic order, or give one to a crystal that really has none."], "caution": "The crystal's structure or ground state is in some doubt; see the notes after the results.", "structure": {"cell": {"a": 5.68, "b": 9.631, "c": 6.481, "beta": 107.31}, "sites": [["K", "4g", 0, 0.1702, 0], ["Tl", "4h", 0, 0.335, 0.5], ["Mn", "2c", 0, 0, 0.5], ["O", "4i", 0.2231, 0, 0.326], ["O", "8j", 0.2009, 0.1444, 0.6759]], "relaxed_in": "r²SCAN", "starting_structure": "a calculated one from the Alexandria database"}, "values": {"refractive_index_at_long_wavelengths": 2.16, "electronic_permittivity": 4.67, "refractive_index_at_589_nm": 2.29, "refractive_index_at_589_nm_by_polarisation": {"perpendicular to the ab plane": 2.03, "along a": 2.4, "along b": 2.43}, "birefringence_at_long_wavelengths": 0.309, "birefringence_at_589_nm": 0.396, "abbe_number": null, "onset_of_direct_absorption_at_1_per_μm_eV": 2.99, "onset_above_band_gap_eV": 0.41, "onset_of_direct_absorption_at_10_per_μm_eV": 3.45, "direct_absorption_at_589_nm_per_μm": 0, "efficiency_of_an_ideal_solar_cell_0.5_μm_thick_by_direct_absorption_percent": 4.6}, "ground_state": {"method": "r²SCAN", "program": "our DFT code", "energy_above_hull_meV_per_atom": 54, "magnetic_order": "antiferromagnetic"}, "repeats": [{"of": "an absorption spectrum", "report": ["Where the record gives no value, any figure that this repeat has for it isn't a value either.", "Optical spectrum by independent particles, in VASP with r²SCAN, on the structure that r²SCAN relaxed in our DFT code, without excitons, local fields, phonons or spin–orbit coupling. It takes from our DFT code what the highest bands add to ε₁. VASP's own direct gap at our DFT code's k-point is 1.60 eV, against 1.61 in our DFT code. VASP's spectrum is moved to the first run's gaps in HSE06, which weren't repeated here.", "It gives: Kane energy of the transition across the least direct gap, 0.00 eV; photon energy at which absorption reaches 1 per μm, 3.01 eV; height of the onset of absorption above the band gap, 0.43 eV; absorption coefficient at 589 nm, 0.00 per μm; spread of the onset of absorption between polarisations, 0.41 eV; refractive index at 589 nm, 2.30; birefringence at 589 nm, 0.393; electronic permittivity by independent particles, 4.71; long-wave birefringence by independent particles, 0.307; limiting solar efficiency of a film 500 nm thick, 4.4%."]}], "notes_on_the_results": {"notes": ["Every transition is moved up by 0.97 eV, which makes the least direct gap 2.58 eV, as in HSE06. That is also its band gap.", "The transition across r²SCAN's least direct gap is forbidden or nearly so: its Kane energy 2|p|²/m is under 0.01 eV. The first transition at that point whose mean Kane energy is 1 eV or more lies 1.01 eV higher.", "Direct absorption that is under 1 per μm, but can still matter in a thick piece, begins at the least direct gap of 2.58 eV.", "Some polarisation reaches 1 per μm at 2.92 eV, and at 3.35 eV all of them do, a spread of 0.42 eV. The first polarisation lies at 11° from a and the last nearly perpendicular to the ab plane, 83° apart.", "Up to 10 eV, the mean ε₂, smoothed by 0.1 eV, has peaks of 5.6 at 4.7 eV, 5.7 at 6.0 eV and 3.3 at 7.3 eV.", "The mean index rises by 0.1251 from 656 to 486 nm, for an Abbe number of 10.3, which doesn't count, since the crystal absorbs at or near those wavelengths.", "Sunlight (AM1.5G) offers 5.3 mA/cm² above the band gap of 2.58 eV, of which a film 500 nm thick on a mirror, with no reflection at its front, absorbs 2.2. With only the radiative loss of a perfect absorber with that gap, a film's efficiency would be 4.6%.", "The remaining notes are on the crystal's structure and ground state.", "A non-collinear magnetic order, of which none was calculated, is likely to be lower.", "Without a U, the gap in r²SCAN of a compound with moments on an open d shell can be several times too narrow."]}, "run_times": {"this_property": ["Our DFT code, HSE06 single point with band energies (22 atoms, 24 k-points, bands at 6 k-points, spin-polarised): 43 s on 16 vCPUs (Intel Xeon).", "Our DFT code, r²SCAN single point with independent-particle optics (22 atoms, 120 k-points, 60-point k-mesh for the optics, 176 bands, k·p interpolation between the k-points, spin-polarised): 91 s on 16 vCPUs (Intel Xeon).", "Our DFT code, r²SCAN single point with independent-particle optics (22 atoms, 120 k-points, 1 k-point for the optics, 43 empty bands, spin-polarised): 77 s on 16 vCPUs (Intel Xeon).", "Together these used 56 vCPU-minutes."]}}